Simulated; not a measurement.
{"formula": "LaY4S5", "space_group": "Immm", "property": "orbital make-up of the electronic states", "method": {"name": "r²SCAN, with Löwdin's projections of the states", "program": "our DFT code", "known_error": "In our tests on 61 crystals, our DFT code and VASP agreed within 0.05 eV on a centre and 1 point on a share nine times in ten, but another choice of orbitals often changes a share by 10 to 60% of itself, and typically moves a centre by 0.1 eV, or by 0.3 for an early metal's d and 0.7 for a metal's p."}, "notes": ["Our DFT code projects the states on free atoms' orbitals, made orthogonal by Löwdin's method, and our own script averages over energy, so counts and shares are approximate.", "A shell's centre is the mean energy of the middle 80% of its filled states, over all its element's atoms, and its marks are the means around their 10% and 90% points. Its count includes its share of the bonds, so a formally empty shell has one too.", "Energies are from the Fermi level, and states are counted down to −12 eV, or −17 for La 5d, Y 4d and S 3p. A shell may have gaps between its marks, so its centre is a mean and needn't be a level. Weight in a distant band can pull a mark far out, and the centre too.", "Densities of states are of both spins, and are converged to about 5%, except beside narrow peaks and in dips. Those at the Fermi level are averaged over about 0.1 eV, so beside a steep edge they take in its tail.", "The rest of the states lies in shells that aren't named, such as most elements' outer s, or in no orbital, as between the atoms. Most metals' empty p shells aren't projected on, so their neighbours' counts and shares take in part of that weight.", "The d shells of La and Y are wide enough to take in part of the neighbours' states, so their weight in the filled states and at the Fermi level can be too high.", "The f shell of La is empty in the free atom, so its count is mixed in from other states, and its weight in the filled states and at the Fermi level depends much on the projection."], "values": {"filled_shells": {"La 5d": {"electrons_per_atom": 2.3, "centre_eV": null, "lower_mark_eV": null, "upper_mark_eV": -0.3}, "La 4f": {"electrons_per_atom": 0.2, "centre_eV": -2.52, "lower_mark_eV": -5.5, "upper_mark_eV": -0.1}, "Y 4d": {"electrons_per_atom": 2.1, "centre_eV": null, "lower_mark_eV": null, "upper_mark_eV": -0.3}, "S 3p": {"electrons_per_atom": 4.6, "centre_eV": -5.38, "lower_mark_eV": -6.5, "upper_mark_eV": -4.5}}, "states_at_the_fermi_level_per_eV_per_atom": 0.48, "mean_states_per_eV_per_atom_in_ranges_from_the_fermi_level": {"−1.5 to 0 eV": 0.29, "−0.3 to 0 eV": 0.44, "0 to 0.3 eV": 0.5, "0 to 1.5 eV": 0.64}, "shares_at_the_fermi_level_percent": {"Y 4d": 64, "La 5d": 15, "S 3p": 8, "La 4f": 4, "the rest": 8}, "states_at_the_fermi_level_per_eV_per_atom_of_its_element": {"La 5d": 0.73, "La 4f": 0.22, "Y 4d": 0.77, "S 3p": 0.075}}, "structure": {"cell": {"a": 3.94, "b": 5.616, "c": 19.87}, "sites": [["La", "2a", 0, 0, 0], ["Y", "4i", 0, 0, 0.2025], ["Y", "4i", 0, 0, 0.4006], ["S", "2d", 0.5, 0, 0.5], ["S", "4j", 0.5, 0, 0.1075], ["S", "4j", 0.5, 0, 0.3011]], "relaxed_in": "r²SCAN", "starting_structure": "a calculated one from the Alexandria database"}, "ground_state": {"method": "r²SCAN", "program": "our DFT code", "energy_above_hull_meV_per_atom": 18, "magnetic_order": "none"}, "notes_on_the_results": {"notes": ["Part of La 5d lies far down, among the s bands, which pull its lower mark down to −11.1 eV, and can pull its centre too, which comes out at −3.86 eV, so neither is given as a value.", "Part of Y 4d lies far down, among the s bands, which pull its lower mark down to −11.1 eV, and can pull its centre too, which comes out at −3.99 eV, so neither is given as a value.", "Within 1.5 eV of the Fermi level the density of states, per eV and atom and averaged over about 0.1 eV, is highest (0.97) at the upper end of that range. Within 1.5 eV of the Fermi level it is lowest (0.15) at the lower end of that range."]}, "run_times": {"this_property": ["Our DFT code, r²SCAN single point with density of states (10 atoms, 9×9×9 k-mesh, 17×17×17 k-mesh for the density of states): 61 s on 16 vCPUs (AMD EPYC)."]}}